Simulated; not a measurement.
{"formula": "PrVO4", "space_group": "I4_1/amd", "property": "large polarons", "method": {"name": "r²SCAN, by Fröhlich's model and Feynman's solution of it, from the band masses, the Born charges and the vibrations at Γ", "program": "our DFT code", "known_error": "In our tests on six simple semiconductors and halides, the electrons' coupling lay within 20% of the value that follows from measurements in five (listed by Devreese, arXiv:cond-mat/0004497) and was half of it in CuCl (whose measured phonon we took from memory), and holes, edges of d or f bands and compounds of Pb, Bi or Po weren't tested; none of those tests used our PAW files with 4f in the core."}, "notes": ["With 4f held in the core, the band edges are those of the other electrons, and the real crystal may have a 4f level between them.", "Masses are in electron masses, at the polar phonons' energy from each band edge, and α is the Fröhlich coupling. The model leaves out short-range forces, which can trap a carrier whatever its α.", "The remaining notes are on the crystal's structure and ground state.", "Pr is calculated as trivalent, with its 4f electrons held in the core, so their moment and levels are left out. Its PAW file is pslibrary's, regenerated with an added f projector that was set by agreement with VASP.", "Pr's filled 4f level can really lie above the anions' bands, and narrow the gap greatly.", "The gap in r²SCAN is usually too narrow, unless a real 4f level lies inside it."], "caution": "Some of these results are doubtful; see the notes after them.", "structure": {"origin_choice": 2, "cell": {"a": 7.415, "c": 6.479}, "sites": [["Pr", "4a", 0, 0.75, 0.125], ["V", "4b", 0, 0.25, 0.375], ["O", "16h", 0, 0.0717, 0.2075]], "relaxed_in": "r²SCAN", "starting_structure": "a calculated one from the Materials Project"}, "values": {"electron_frohlich_coupling": 2.69, "electron_polaron_binding_meV": 168, "electron_polaron_mass_m_e": 1.9, "hole_frohlich_coupling": 6.27, "hole_polaron_binding_meV": null, "hole_polaron_mass_m_e": null, "mean_longitudinal_polar_phonon_meV": 60}, "ground_state": {"method": "r²SCAN", "program": "our DFT code", "energy_above_hull_meV_per_atom": 0, "magnetic_order_without_4f_moments": "none"}, "notes_on_the_results": {"notes": ["ε∞ is 3.89 and ε₀ is 10.5, and 1/ε∞ − 1/ε₀, as a mean over directions, is 0.162. The longitudinal polar modes that screen most lie between 26 and 117 meV. One mean stands for them only roughly.", "Electrons, at Γ: the conductivity mass is 1.1, and α uses ⟨√m⟩² = 1.1. Summed over the polar modes, α is 2.69, and with a mean phonon of 60 meV the length √(ħ/2mω) is 7.6 Å. The polaron is bound by 168 meV, and its mass is 1.9.", "Holes, at Γ: the conductivity mass is 5.2, and α uses ⟨√m⟩² = 6.3. Summed over the polar modes, α is 6.27, and with a mean phonon of 61 meV the length √(ħ/2mω) is 3.1 Å. The polaron is bound by 433 meV, and its mass is 260. With the band's anisotropy, the coupling is taken to add to the polaron's mass as α = 8.64 would in a round band. By direction and band, the masses run from about 3.1 to 24 or more, so one mass stands for them only roughly. The polaron's binding and mass count as no value, since so strongly coupled a carrier may well trap itself and hop, which a large polaron's model doesn't describe.", "The remaining notes are on the crystal's structure and ground state.", "Learned potentials relaxed some other structures of this formula and put them higher, and DFT didn't calculate them, so one may still be lower."]}, "run_times": {"this_property": ["Our DFT code, r²SCAN DFPT Γ-point phonons, permittivity and Born charges with their ground state (12 atoms, 45 k-points): 9.5 min on 4 vCPUs (Intel Xeon Platinum 8259CL).", "Our DFT code, r²SCAN single point with band energies, 3 runs (12 atoms, 45 k-points): from 8 s (bands at 17 k-points) to 13 s (bands at 49 k-points) on 4 vCPUs (AMD EPYC), summing to 30 s.", "Together these used 40 vCPU-minutes."]}}